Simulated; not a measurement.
{"formula": "AuNbSe2", "space_group": "P6_3/mmc", "property": "Bader charges", "method": {"name": "r²SCAN, with Bader's analysis of the density", "program": "our DFT code", "known_error": "In our tests on over 100 crystals, our DFT code's and VASP's mean charges of an element differed by 0.01 e in the median, and by about 0.3 e at most, in perchlorates, where our DFT code's match a calculation with all the electrons."}, "notes": ["A Bader charge is not an oxidation state: in a salt it's usually smaller, and in an alloy it also counts how the atoms share the space.", "Our own script averages the atoms' charges, and gives any maximum of the density on a bond between two like atoms of a non-metal or metalloid to those atoms.", "Electrons between the atoms, as in an electride, count as an atom's unless the density has a maximum there.", "The values leave out spin–orbit coupling."], "caution": "The crystal's structure or ground state is in some doubt; see the notes after the results.", "values": {"mean_charges_e": {"Au": 0.06, "Nb": 1.36, "Se": -0.71}, "mean_basin_volumes_Å3": {"Au": 25.9, "Nb": 14.4, "Se": 22.7}}, "structure": {"cell": {"a": 3.486, "c": 16.28}, "sites": [["Au", "2a", 0, 0, 0], ["Nb", "2c", "1/3", "2/3", 0.25], ["Se", "4e", 0, 0, 0.1499]], "relaxed_in": "r²SCAN", "starting_structure": "a calculated one from the Alexandria database"}, "ground_state": {"method": "r²SCAN", "program": "our DFT code", "energy_above_hull_meV_per_atom": 64, "magnetic_order": "none"}, "notes_on_the_results": {"notes": ["The remaining notes are on the crystal's structure and ground state.", "The ground state's bands, in r²SCAN, touch or overlap only slightly, and that functional can close a real gap."]}, "run_times": {"this_property": ["Our DFT code, r²SCAN single point with Bader charges (8 atoms, 588 k-points): 17 s on 4 vCPUs (AMD EPYC)."]}}